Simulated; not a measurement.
{"formula": "LaTi2Al20", "space_group": "Fd-3m", "property": "relaxed structure and ground state", "method": {"name": "SCAN", "program": "VASP 6.6.1", "in_general": "The crystal is relaxed with density functional theory in VASP, a plane-wave PAW code, using SCAN, a meta-GGA functional, with spin. DFT starts from a learned potential's guess (PET-MAD or PET-OMat) where that lies near the starting structure, and from the starting structure too where the guess goes far. A few collinear magnetic orders are tried wherever a moment survives, and the relaxation keeps the starting symmetry unless such an order lowers it. All this is at 0 K, for perfectly ordered crystals, without zero-point energy, spin–orbit coupling, a Hubbard U or long-range dispersion forces. VASP gives the energies, forces and stresses, and our own optimiser moves the atoms and the cell, with the stress corrected for the finite cutoff."}, "structure": {"origin_choice": 2, "cell": {"a": 14.641}, "sites": [["La", "8a", 0.125, 0.125, 0.125], ["Ti", "16d", 0.5, 0.5, 0.5], ["Al", "16c", 0, 0, 0], ["Al", "48f", 0.4875, 0.125, 0.125], ["Al", "96g", 0.0591, 0.0591, 0.3261]], "relaxed_in": "SCAN", "starting_structure": "a measured one from the Crystallography Open Database", "before_relaxation": {"space_group": "Fd-3m", "origin_choice": 2, "cell": {"a": 14.771}, "sites": [["La", "8a", 0.125, 0.125, 0.125], ["Ti", "16d", 0.5, 0.5, 0.5], ["Al", "16c", 0, 0, 0], ["Al", "48f", 0.4871, 0.125, 0.125], ["Al", "96g", 0.0591, 0.0591, 0.3256]]}}, "values": {"volume_Å3_per_atom": 17.06, "density_g_per_cm3": 3.28, "formation_energy_eV_per_atom": -0.266, "band_gap_eV": 0.0, "magnetic_order": "ferromagnetic", "net_spin_moment_μB_per_formula_unit": 0.21, "largest_atomic_spin_moment_μB": 0.08}, "measured": ["Measured at 298 K: a = 14.771 Å (Kangas et al., Journal of Solid State Chemistry, 2012; COD 1562862). The relaxed volume is 2.6% smaller. In the measured cell, the relaxed fractional coordinates put every atom within 0.01 Å of its measured place."], "notes_on_the_results": {"notes": ["Relaxed LaTi₂Al₂₀: space group Fd-3m, 46 atoms in the primitive cell, 17.06 Å³ per atom, 3.28 g/cm³", "Neighbours: La has 16 Al (4 at 3.17 and 12 at 3.24 Å). Ti has 12 Al (6 at 2.59 and 6 at 2.83 Å) [icosahedron]. Al1 has 12 Al at 3.13 Å and 2 La at 3.17 Å. Al2 has 2 Ti at 2.59 Å and 10 Al (2 at 2.73, 4 at 2.85 and 4 at 2.87 Å). Al3 has 10 Al at 2.73 to 3.13 Å, 1 Ti at 2.83 Å and 1 La at 3.24 Å.", "Formation energy: −0.266 eV per atom, from double hcp La (space group P6_3/mmc), ω-Ti (space group P6/mmm, ferrimagnetic in SCAN, unlike the real metal; SCAN puts this form 27 meV per atom lower than hcp Ti) and fcc Al (space group Fm-3m).", "Magnetism: undecided, since no order with opposed spins was tried. The results here are for parallel spins, which make it ferromagnetic, with a net moment of 0.21 μB per formula unit (μ₀M = 0.006 T). The moments within atomic spheres, whose radii are about 0.4 of each atom's shortest bond and so grow with it, are Ti 0.08, Al1 −0.03 μB.", "This is the lowest state found from two collinear starts. On the structure relaxed from parallel spins, rougher runs with fewer k-points give the states these energies in meV per Ti: parallel, 0; no moments, +53. With each relaxed and with the full k-points, the best other state lies 37 meV per Ti higher.", "Band gap (SCAN): none, so it is a metal. The density of states at the Fermi level, averaged over about 0.1 eV, is 0.36 per eV per atom. Its spin polarisation is 15%, in favour of the minority spin."]}, "run_times": {"this_calculation": ["The learned potential PET-MAD, first guess at the structure, which DFT may not use (46 atoms): 7 s on 4 vCPUs (AMD EPYC).", "VASP, SCAN single point, 3 runs (46 atoms, light settings): from 8.0 min (3×3×3 k-mesh) to 42 min (2×2×2 k-mesh, spin-polarised) on 4 vCPUs (AMD EPYC), summing to 78 min.", "VASP, SCAN single point, 2 runs (46 atoms, 4×4×4 k-mesh): 12 min and 45 min (spin-polarised) on 16 vCPUs (AMD EPYC).", "The learned potential PET-OMat, finite-difference Hessian to precondition DFT's relaxation, 3 runs (46 atoms): 9 to 11 s each on 4 vCPUs (AMD EPYC), summing to 30 s.", "VASP, SCAN relaxation, 3 runs (46 atoms, 3 steps): from 15 min (3×3×3 k-mesh) to 55 min (3×3×3 k-mesh, spin-polarised) on 16 vCPUs, summing to 1.7 h.", "VASP, SCAN single point with band energies (46 atoms, 4×4×4 k-mesh, bands at 22 k-points, spin-polarised): 82 min on 16 vCPUs (AMD EPYC).", "Together these used 69 vCPU-hours."]}}